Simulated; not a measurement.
{"formula": "HfTiFe2Rh2Al2", "space_group": "P-4m2", "property": "Mössbauer parameters", "of": {"nucleus": "57Fe"}, "method": {"name": "r²SCAN", "program": "dft", "known_error": "In our tests its isomer shifts missed 37 measured ones by 0.07 mm/s on average, and its splittings were typically a quarter off, but far more in FeSi, FeP and FeSe and where d orbitals are nearly degenerate."}, "notes": ["The parameters are for atoms at rest. Velocities are for the γ ray of 14.41 keV. The splitting has the sign of eQVzz, for the excited level's tabulated quadrupole moment Q of +160 mb (Stone, IAEA, INDC(NDS)-0833, 2021).", "The isomer shift is against α-iron, at room temperature, from the density at the nucleus by a straight line that is fitted to the measured shifts of 37 sites.", "Spin–orbit coupling is left out, which can move the gradients at and beside Hf. In our tests it moved some heavy elements' by next to nothing, and Bi's in Bi₂Se₃ by over half.", "The remaining notes are on the crystal's structure and ground state.", "r²SCAN puts the magnetic metals Cr, Fe and Co too low in energy beside many of their compounds, so one that has been made can seem unstable, most of all where that element is among its competing phases.", "In an intermetallic compound, boride, carbide or silicide of a transition metal, the gap in r²SCAN can be too wide as well as too narrow."], "values": {"sites": {"Fe": {"isomer_shift_mm_per_s": 0.24, "quadrupole_splitting_mm_per_s": -0.05, "Vzz_1e21_V_per_m2": -0.29, "asymmetry": 0.77, "Vzz_axis": "at right angles to c"}}}, "structure": {"cell": {"a": 4.258, "c": 6.036}, "sites": [["Hf", "1a", 0, 0, 0], ["Ti", "1c", 0.5, 0.5, 0.5], ["Fe", "2g", 0, 0.5, 0.2594], ["Rh", "2g", 0, 0.5, 0.7417], ["Al", "1b", 0.5, 0.5, 0], ["Al", "1d", 0, 0, 0.5]], "relaxed_in": "r²SCAN", "starting_structure": "a calculated one from the Open Quantum Materials Database"}, "ground_state": {"method": "r²SCAN", "program": "dft", "energy_above_hull_meV_per_atom": 38, "magnetic_order": "none"}, "notes_on_the_results": {"notes": ["By Löwdin's projections, Fe's d orbitals hold 7.05 electrons, and dxy + dx²−y² − (dxz + dyz)/2 − dz² is −0.02, with z along the axis of Vzz. These counts move charge from anions to cations, so they compare only between sites with like neighbours, and to about 0.03 electron. A positive imbalance makes Vzz more positive, but uneven p orbitals, which aren't counted, often outweigh it."]}, "run_times": {"this_property": ["r²SCAN single point with electric field gradients (8 atoms, 360 k-points): 16 s on 4 vCPUs (AMD EPYC).", "r²SCAN single point (8 atoms, 360 k-points): 19 s on 4 vCPUs (AMD EPYC).", "Together these used 2.3 vCPU-minutes."]}}